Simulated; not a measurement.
{"formula": "ZrO2", "space_group": "P2_1/c", "property": "point defect", "of": {"defect": "interstitial Co"}, "method": {"name": "HSE06 supercell at one k-point, with the atoms relaxed from where r²SCAN left them after a search in PBEsol, and corrected for its size, with r²SCAN's changes of energy in a larger supercell of 144 atoms", "program": "VASP 6.6.1, with our DFT code for the band gap and the permittivities, and pydefect 0.10.1 for the correction", "known_error": "Twelve levels of V to Ni in five semiconductors, none an oxide or halide, lay 0.2 eV too near the valence band on average and up to 0.75; those tests had no larger supercell and no relaxation in the hybrid. This method failed a later check on impurities of many sorts, though it would have passed without the cases in Ge. It missed 11 of 52 measured levels, and we allowed at most a fifth. With each missed one put at a band edge, it was off by 17% of the gap on average, and a guess of mid-gap by 24%. That leaves out 54 more, which it hadn't settled or hadn't been run for. Of the 33 in hosts other than Ge it missed 2, and was off by 9%, against that guess's 24%."}, "notes": ["Charges from +4 to −1 were calculated, in a supercell of 72 atoms whose images lie 9.6 Å apart. There, at one mean-value k-point, away from Γ, VASP relaxed 41 defect structures with PBEsol, and then, with r²SCAN, the best at each charge that the defect held. A relaxation stops, often at its first step in the second functional, once it is predicted to gain under 4 meV more in the first or 8 meV in the second, and that gain is counted. One that runs out of steps may have up to 50 meV left. The size correction (after Kumagai and Oba) uses a static permittivity of 17 to 23 by axis.", "Where Co has a partly filled d or f shell, its levels are less sure, since its starting structures and spins come from semilocal functionals, and a hybrid too can misplace such a shell.", "Only its likeliest places were calculated, so a lower one may have been missed. Only the nearest neighbours are listed, so longer bonds may be left out.", "The remaining notes are on the crystal's structure and ground state.", "The gap in r²SCAN is typically 20 to 30% too narrow, by our tests."], "caution": "Some of these results are doubtful; see the notes after them.", "structure": {"cell": {"a": 5.154, "b": 5.225, "c": 5.332, "beta": 99.41}, "sites": [["Zr", "4e", 0.2239, 0.0422, 0.2903], ["O", "4e", 0.0503, 0.7427, 0.5222], ["O", "4e", 0.4313, 0.1674, 0.6551]], "relaxed_in": "r²SCAN", "starting_structure": "a measured one from the Crystallography Open Database"}, "values": {"host_band_gap_eV": 5.26, "stable_charges": [3, 2, 1, 0, -1], "transition_levels": [{"charges": "+3/+2", "above_valence_band_eV": 1.13, "below_conduction_band_eV": 4.13}, {"charges": "+2/+1", "above_valence_band_eV": 3.07, "below_conduction_band_eV": 2.19}, {"charges": "+1/0", "above_valence_band_eV": 4.41, "below_conduction_band_eV": 0.84}, {"charges": "0/-1", "above_valence_band_eV": 4.94, "below_conduction_band_eV": 0.31}], "capture_of_a_carrier": {"charge_before": 1, "captures": "hole", "zero_phonon_line_eV": 3.07, "relaxation_energy_eV": 1.28, "mean_phonon_energy_meV": 65, "huang_rhys_factor": 19.6, "classical_barrier_to_nonradiative_capture_eV": 0.63, "emission_peak_if_radiative_eV": 1.79, "emission_width_at_300_K_eV": 0.74}}, "ground_state": {"method": "r²SCAN", "program": "our DFT code", "energy_above_hull_meV_per_atom": 0, "magnetic_order": "none"}, "notes_on_the_results": {"notes": ["VASP then relaxed the perfect cell and six of the defect's structures in HSE06, on the same lattice. The perfect cell's atoms moved by up to 0.01 Å, which gained 0.03 eV, and the defect's structures were given the same moves beforehand. The valence-band top is the perfect cell's highest level, moved by r²SCAN's step from its k-point to the true top. The gap of 5.26 eV is HSE06's by our DFT code on r²SCAN's structure, plus the 0.05 eV by which relaxing widened it at the cell's k-point.", "With r²SCAN, VASP also relaxed the states that are stable or nearly so in a larger supercell, of 144 atoms whose images lie 12.5 Å apart, and corrected them likewise. That changed their energies by +0.04 eV at +4, +0.02 eV at +3, −0.02 eV at +2, −0.02 eV at +1, 0.00 eV at 0 and +0.01 eV at −1. HSE06 wasn't run in that cell, and its energies at those charges are given the same changes.", "As the Fermi level rises through the gap, the defect's charge goes from +3 to +2, then +1, then 0, then −1. (+3/+2) lies 1.13 eV above the valence-band top and 4.13 eV below the conduction-band bottom. (+2/+1) lies 3.07 eV above the valence-band top and 2.19 eV below the conduction-band bottom. (+1/0) lies 4.41 eV above the valence-band top and 0.84 eV below the conduction-band bottom. (0/−1) lies 4.94 eV above the valence-band top and 0.31 eV below the conduction-band bottom.", "Counting from the valence-band top, the study from r²SCAN's energies, in HSE06's gap of 5.21 eV on r²SCAN's structure, has (+4/+3) at 0.30 eV; (+3/+2) at 1.36 eV; (+2/+1) at 3.06 eV; (+1/0) at 4.00 eV; (0/−1) at 4.41 eV.", "At a charge of +3, with two unpaired electrons and 94% of the atoms' spin on one Co, it has 4 O at 1.81 to 1.84 Å. At a charge of +2, with one unpaired electron and 91% of the atoms' spin on one Co, it has 4 O at 1.88 Å. At a charge of +1, with two unpaired electrons and 89% of the atoms' spin on one Co, it has 4 O at 1.99 to 2.04 Å. At a charge of 0, with one unpaired electron and 75% of the atoms' spin on one Co, it has 4 O at 1.92 to 2.12 Å. At a charge of −1, it has 3 O at 1.87 to 2.02 Å.", "The defect's own relaxation in HSE06 gained 0.05 eV at +4, 0.01 eV at +3, 0.01 eV at +2, 0.01 eV at +1, 0.02 eV at 0 and 0.05 eV at −1.", "At a charge of +1 the defect can capture a hole from the valence-band top, which frees 3.07 eV. The atoms then move, by 1.7 amu^½ Å in mass-weighted distance, and give 1.28 eV to phonons, so the emission peaks at 1.79 eV. Of that relaxation, 0.34 eV is the correction for the cell's size, mostly for the ions' polarisation beyond it. The motion and its forces are only those within the cell. By the forces that set off that motion, the phonons' mean energy is 65 meV, and so the Huang–Rhys factor is 20. That makes the band 0.68 eV wide at half its height in the cold, and 0.74 eV at 300 K. The two states' parabolas cross 0.63 eV up, which is the classical barrier to capture without light. Any error in HSE06's gap passes into these energies. Stiff modes rule the phonons' mean energy, so the Huang–Rhys factor is a lower bound. This isn't the light of a transition within Co's own d or f shells, which wasn't calculated. In our one test, HSE06 put the emission of C in GaN 0.6 eV too low.", "In r²SCAN another spin lay about as low at a charge of +1. The hybrid may not have been run with that spin, so such a charge may be more stable than it seems here.", "HSE06 often makes so wide a gap too narrow, by a few tenths of an eV or, in the widest, by over 2 eV, so levels may lie further from one edge or both than is given, and one just inside the true gap may be missed.", "The functionals r²SCAN and HSE06 agree that this defect can turn positive (a donor level) or negative (an acceptor level), but not on its charges: in r²SCAN it is stable at a charge of +4, +3, +2, +1, 0 and −1; in HSE06 at +3, +2, +1, 0 and −1. A level counts here however deep it is, and needn't dope the crystal. Of the levels that can be compared, (0/−1) differs most: r²SCAN and HSE06 put it 85% and 94% of the way up their gaps, and differ by 9% of the gap. These results aren't independent: the hybrid starts from r²SCAN's structures and spins and tries no other charge, and r²SCAN takes HSE06's band edges. The defect wasn't calculated in DD-RSH-CAM.", "Across a series of dopants between the atoms in this crystal, r²SCAN, HSE06 and DD-RSH-CAM mostly agree on the trend of the levels that all three give as values. Among 5 dopants, 18 pairs of those levels have the same charges and lie at least 5% of the gap apart in some functional, and all three put 17 of these pairs in the same order. That leaves out any level that one of them doesn't settle, on which they may agree less. On whether a dopant can turn positive, negative, both or neither anywhere in the gap, they agree for 6 of the 6 whose stable charges all three give."]}, "run_times": {"this_property": ["Our DFT code, r²SCAN single point (12 atoms, 72 k-points): 8 s on 4 vCPUs (AMD EPYC).", "Our DFT code, HSE06 single point with band energies (12 atoms, 40 k-points, bands at 5 k-points): 29 s on 16 vCPUs (AMD EPYC).", "Our DFT code, r²SCAN single point with band energies (12 atoms, 126 k-points, bands at 4 k-points): 7 s on 4 vCPUs (AMD EPYC).", "Our DFT code, r²SCAN DFPT Γ-point phonons, permittivity and Born charges with their ground state (12 atoms, 72 k-points, further k-points of its own for the field's response): 28 s on 16 vCPUs (Intel Xeon).", "pydefect, finite-size charge corrections, 57 runs: 2 to 3 s each on 4 vCPUs (AMD EPYC), summing to 2.2 min.", "Its runs, timed or not, include those on the perfect crystal, and the semilocal search for the defect's structures."]}}